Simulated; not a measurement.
{"formula": "Ni2PtGe", "space_group": "P4/mmm", "property": "Bader charges", "method": {"name": "r²SCAN, with Bader's analysis of the density", "program": "our DFT code", "known_error": "In our tests on over 100 crystals, our DFT code's and VASP's mean charges of an element differed by 0.01 e in the median, and by about 0.3 e at most, in perchlorates, where our DFT code's match a calculation with all the electrons."}, "notes": ["A Bader charge is not an oxidation state: in a salt it's usually smaller, and in an alloy it also counts how the atoms share the space.", "Our own script averages the atoms' charges, and gives any maximum of the density on a bond between two like atoms of a non-metal or metalloid to those atoms.", "Electrons between the atoms, as in an electride, count as an atom's unless the density has a maximum there.", "The values leave out spin–orbit coupling."], "values": {"mean_charges_e": {"Ni": 0.14, "Pt": -0.76, "Ge": 0.49}, "mean_basin_volumes_Å3": {"Ni": 10.4, "Pt": 16.9, "Ge": 12.2}}, "structure": {"cell": {"a": 3.698, "c": 3.651}, "sites": [["Ni", "2e", 0, 0.5, 0.5], ["Pt", "1a", 0, 0, 0], ["Ge", "1c", 0.5, 0.5, 0]], "relaxed_in": "r²SCAN", "starting_structure": "a calculated one from the Alexandria database"}, "ground_state": {"method": "r²SCAN", "program": "our DFT code", "energy_above_hull_meV_per_atom": 17, "magnetic_order": "none"}, "run_times": {"this_property": ["Our DFT code, r²SCAN single point with Bader charges (4 atoms, 4,056 k-points): 26 s on 4 vCPUs (AMD EPYC)."]}}